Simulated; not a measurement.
{"title": "the first reaction of F₂ near the Si–Ge dimer bond of (*Ge)₂(*GeF)SiF, on Si₀.₅Ge₀.₅(100)-(2×1), with one F on each dimer atom, at site 4", "sort": "an etchant's first reaction at a bond", "process": "chemical etching, by neutral molecules or atoms in a vacuum, with no ions, light or solvent", "equation": "the surface + F₂(g) → F (on a further Ge54 and a further Si55) + F (on the site's own Si53), with the surface's Ge54–Si55 parted", "notation": "A star marks an atom that is bound to the rest of the solid, a dot a dangling bond, and (g) one molecule or atom in the gas.", "surface": "Si₀.₅Ge₀.₅(100)-(2×1), with one F on each dimer atom. It was made from the H-ended face, with F in place of each H.", "molecules": ["F₂, fluorine"], "method": {"slab": "The slab was cut from the bulk crystal, with 7 atomic layers and an H-capped back. The lowest 2 layers and their H are held. For this record DFT relaxed all but the 32 held atoms of the slab's 80 (Ge₂₈Si₂₈H₁₆F₈), in a periodic cell of 11.07 by 11.07 Å at 90° (1.22 nm²) that is 27.5 Å high.", "dft": "Plane-wave PAW DFT, with a cutoff of 570 eV (around which the plane waves fade out), a 2×2 mesh of k-points shifted from Γ by 0.5 and 0.5 of a step, Gaussian smearing of 0.01 eV and a dipole correction. Each gas is one molecule in a box, at the same cutoff. Structures were converged on r²SCAN+rVV10's own forces, to 0.03 eV/Å unless a doubt says otherwise, by our optimiser, in which a learned potential only chooses the next point. Each energy is then a single point with a search for lower electronic states, magnetic ones included. The values in HSE06-D3(BJ), rev-vdW-DF2 and RPBE are such single points on r²SCAN+rVV10's structures, and not those methods' own minima or saddles. RPBE has no dispersion term, so can put a state that dispersion binds, as it does a large adsorbed molecule, far too high.", "search": "Paths were searched with the potential PET-MAD (PET-MAD-S 1.6, learned from r²SCAN without spin), with D3(BJ) added. From 3 choices of reacting atoms it relaxed 138 poses with the bonds half made, tried to climb from 25 of them to saddles, and drove the bonds from 10 other starts, and found 13 paths, repeats included. The choices were of these sorts: end on; side on. 2 of the lowest paths were then tried in DFT. The record gives one that runs downhill from the gas if there is one, and otherwise the lowest, preferring those without side reactions. Each saddle has a negative curvature in DFT, and was followed down on both sides. A lower path, or another reaction altogether, may exist. Any barrier between the gas and the path's start wasn't searched for in DFT. Beside those counts, a second search from 40 new starts, with another learned potential, offered DFT no further path. Paths that begin after some other reaction were refused. DFT also relaxed an adsorbed form that an earlier search had met on this surface, for this step or another. That gave the adsorbed complex.", "zero_point_terms": "They are harmonic, from the vibrations of 12 atoms at and around the reacting bonds, with all the others held.", "warnings": "The optimiser's points go through the program's interface for dynamics, which can warn of a trajectory's energy whenever the search jumps to an unrelated structure. A real change of electronic state at a given structure shows against its single point, and is then listed as a doubt."}, "known_errors": ["Where 17 saddles from the same search were set against experiments, mostly for small molecules on silicon and metals, r²SCAN+rVV10's energy from the gas was off by 0.38 eV on average (70% of their mean size), and too low in 16. Against seven measured activation energies of eliminations from silanes, halodisilanes and germanes in the gas, r²SCAN+rVV10 with zero-point terms was off by 0.18 eV on average (8%), and missed our mark on the changes between like reactions (0.28 eV off, or about 100% of their mean size). On those molecules ωB97M-V (7%) and CCSD(T) (5%) met our marks. The highest step of one atom's removal didn't predict the measured activation energies of eight whole etches of Si and SiO₂, and missed our mark. Three of those, all by halogens or their atoms, had a stage for which no path to a stable product was found, and the other five were off by 0.8 eV on average (about 80%).", "In a random 44 steps with a whole barrier, a harder search from another seed moved that by a mean 0.04 eV (3%), and lowered no highest saddle by over 0.05 eV, but in two it found only a barrier 0.3 or 0.5 eV (5 or 48%) higher. Of eight with a partial or stray path, it lowered one by 1.05 eV (75% of those barriers' mean). Of 11 with no barrier, it gave a saddle in one. ", "Energies are electronic ones, extrapolated to no smearing, with no zero-point, thermal or entropy terms and no spin–orbit coupling. They hold for this slab and coverage, and the slab's size wasn't varied for this case.", "Only this bond was searched, so the etchant may react more easily at another. "], "doubts": ["The alloy is one random arrangement, with each layer half Ge and every dimer Si–Ge, whereas Ge gathers at a real face.", "Some of these results are doubtful; see the notes after them."], "reacting_bonds": {"mechanism_searched": "A search for the cleavage of just this bond found no path from the whole etchant and surface. So this one asked only for one F–F bond's parting beside it, and the equation tells what followed.", "how_the_search_began": "side on", "bonds_to_break": ["F81–F82"], "pairs_that_the_search_drew_together": ["Si53–F81", "Ge50–F82"], "bonds_free_to_break_or_stay": ["Si53–Ge50"]}, "outcome": "One saddle was found on the path.", "values": [{"quantity": "barrier"}, {"quantity": "saddle's energy from the gas"}, {"quantity": "reverse barrier"}, {"quantity": "largest rise"}, {"quantity": "adsorption energy", "definition": "The energy of the adsorbed complex less that of the reactants apart. It's negative where the gas binds, before it reacts. Only places near the reacting sites were searched.", "eV": {"r²SCAN+rVV10": -0.29, "HSE06-D3(BJ)": -0.06, "rev-vdW-DF2": -0.2, "RPBE": 0.15}, "agreement": "The slab's 3 methods with dispersion agree on the sign, and span 0.23 eV, or 79% of r²SCAN+rVV10's value. RPBE, without dispersion, has the opposite sign to r²SCAN+rVV10.", "zero_point_term_to_add_eV": {"r²SCAN+rVV10": 0.02}}, {"quantity": "reaction energy", "definition": "The energy of the path's end less that of the reactants apart. It's negative where the step releases energy. The product is the minimum in which this path ends, and may not be the lowest.", "eV": {"r²SCAN+rVV10": -6.94, "HSE06-D3(BJ)": -6.61, "rev-vdW-DF2": -6.68, "RPBE": -6.0}, "agreement": "The slab's 3 methods with dispersion agree on the sign, and span 0.33 eV, or 5% of r²SCAN+rVV10's value. RPBE, without dispersion, has the same sign as r²SCAN+rVV10.", "zero_point_term_to_add_eV": {"r²SCAN+rVV10": 0.06}}], "notes": ["In the potential, 8 of the 13 paths that were found reached the product with no saddle."], "states": {"about": "All of these are r²SCAN+rVV10's, unless a key names another method. An atom's number is its place in the cell, and a bonded neighbour is any atom within about 1.3 times the sum of the covalent radii, which at a saddle can be a mere contact. Energies count from the surface before the step, with any arriving gas far away. An imaginary wavenumber is from DFT's curvature along a direction that the optimiser's model gave, so its size is a lower limit. Bader's charges are left out where their basins were doubtful, and on a slab with covalent bonds between like atoms, where their signs can mislead. Löwdin's are on another scale, and are too positive by the electrons that their orbitals miss, as their mean shows. A slab's gap and edges are those of the whole thin slab at its k-points, surface states and underside included, so they aren't the material's own. Those points omit Γ, so they can overstate even the slab's gap, and serve only to compare states. Where a molecule has no bound empty level, its LUMO is a state of its box. The dipole is the whole cell's, and is positive where its positive end is on top.", "in_order": [{"state": "the surface before the step", "is": "a minimum", "lengths_Å": {"Si53–Ge50": 2.46}, "bonded_neighbours_Å": {"Ge50": "F74 1.74, Si47 2.40, Si42 2.41, Si53 2.46", "Si53": "F77 1.59, Ge46 2.38, Ge45 2.39, Ge50 2.46"}, "loewdin_charges_e": {"Ge50": 0.53, "Si53": 0.78, "mean of all atoms": 0.04}, "gap_eV": {"r²SCAN+rVV10": 1.4, "HSE06-D3(BJ)": 1.82}, "band_edges_from_the_vacuum_eV": {"r²SCAN+rVV10": {"highest_filled": -7.02, "lowest_empty": -5.61}, "HSE06-D3(BJ)": {"highest_filled": -7.36, "lowest_empty": -5.54}}, "dipole_e_Å": -1.38}, {"state": "the arriving gas", "is": "a molecule of F₂", "lengths_Å": {"F81–F82": 1.4}, "bonded_neighbours_Å": {"F81": "F82 1.40", "F82": "F81 1.40"}, "loewdin_charges_e": {"F81": 0.02, "F82": 0.02, "mean of all atoms": 0.02}, "homo_lumo_gap_eV": {"r²SCAN+rVV10": 4.73, "HSE06-D3(BJ)": 7.19}}, {"state": "the adsorbed complex", "is": "a minimum off the path, the lowest that was found with the gas whole, which may lie at another site", "energy_eV": -0.29, "lengths_Å": {"F81–F82": 1.42, "F81–F78": 2.38, "F82–F80": 2.39}, "bonded_neighbours_Å": {"F78": "Ge54 1.75", "F80": "Ge56 1.75", "F81": "F82 1.42", "F82": "F81 1.42"}, "loewdin_charges_e": {"F78": -0.45, "F80": -0.45, "F81": 0.0, "F82": 0.0, "mean of all atoms": 0.04}, "gap_eV": {"r²SCAN+rVV10": 1.0, "HSE06-D3(BJ)": 1.82}, "dipole_e_Å": -1.37}, {"state": "the path's start", "is": "a minimum", "energy_eV": -0.22, "lengths_Å": {"F81–F82": 1.41, "Si53–F81": 3.57, "Ge50–F82": 3.05, "Si53–Ge50": 2.47}}, {"state": "the saddle", "is": "a saddle", "energy_eV": -0.16, "lengths_Å": {"F81–F82": 1.4, "Si53–F81": 3.28, "Ge50–F82": 3.74, "Si53–Ge50": 2.47}, "imaginary_wavenumber_per_cm": 67, "bonded_neighbours_Å": {"Ge50": "F74 1.74, Si47 2.40, Si42 2.40, Si53 2.47", "Si53": "F77 1.59, Ge46 2.38, Ge45 2.39, Ge50 2.47", "F81": "F82 1.40", "F82": "F81 1.40"}, "loewdin_charges_e": {"Ge50": 0.53, "Si53": 0.78, "F81": 0.0, "F82": 0.04, "mean of all atoms": 0.04}, "gap_eV": {"r²SCAN+rVV10": 0.97, "HSE06-D3(BJ)": 1.8}, "dipole_e_Å": -1.32}, {"state": "the path's end", "is": "a minimum", "energy_eV": -6.94, "lengths_Å": {"F81–F82": 2.84, "Si53–F81": 3.96, "Ge50–F82": 2.98, "Si53–Ge50": 2.46}, "bonded_neighbours_Å": {"Ge50": "F74 1.75, Si42 2.39, Si47 2.41, Si53 2.46", "Si53": "F77 1.59, F82 1.63, Ge46 2.41, Ge50 2.46, Ge45 2.72", "F81": "Si55 1.68, Ge54 2.16", "F82": "Si53 1.63"}, "loewdin_charges_e": {"Ge50": 0.51, "Si53": 1.19, "F81": -0.42, "F82": -0.49, "mean of all atoms": 0.04}, "gap_eV": {"r²SCAN+rVV10": 1.16, "HSE06-D3(BJ)": 1.55}, "dipole_e_Å": -1.36, "other_bonds_since_the_reactants": "Si53–F82, Ge54–F81 and Si55–F81 formed, and Ge54–Si55 parted"}]}, "structures": {"about": "Positions in Å of the reacting groups and the atoms that hold them, with the vacuum along +z. The minima and saddles are r²SCAN+rVV10's. The slab is periodic in its plane, so two bonded atoms may be printed a cell apart.", "the path's start": "Si42 6.95 6.85 13.81; Ge45 9.66 4.23 13.86; Ge46 12.37 6.95 13.97; Si47 9.77 9.64 13.94; Ge50 8.77 7.77 15.07; Si53 10.52 6.03 15.17; Ge54 13.36 8.89 15.07; Si55 11.57 10.62 15.10; F74 8.12 8.18 16.64; F77 10.86 5.59 16.66; F81 11.75 8.34 17.61; F82 10.34 8.36 17.62", "the saddle": "Si42 6.96 6.85 13.83; Ge45 9.66 4.23 13.85; Ge46 12.37 6.95 13.97; Si47 9.77 9.64 13.93; Ge50 8.79 7.77 15.08; Si53 10.53 6.02 15.16; Ge54 13.33 8.90 15.08; Si55 11.56 10.63 15.09; F74 8.22 8.21 16.67; F77 10.85 5.56 16.65; F81 11.26 8.29 17.42; F82 10.37 7.98 18.46", "the path's end": "Si42 6.96 6.84 13.82; Ge45 9.81 4.43 13.97; Ge46 12.29 6.80 13.96; Si47 9.70 9.61 13.91; Ge50 8.71 7.79 15.15; Si53 10.65 6.37 15.68; Ge54 13.83 8.41 14.95; Si55 11.26 10.92 15.08; F74 8.02 8.44 16.62; F77 10.65 5.17 16.72; F81 12.45 9.90 15.68; F82 11.26 7.52 16.66"}, "notes_on_the_results": {"doubts": ["By the path's end, Ge54–Si55 parted too. The search didn't ask for that, and the energies include it.", "At the saddle none of the step's own bonds is clearly forming or breaking: each is either well beyond a bond's length or little changed by the unstable mode, in which F81 moves most. So it's either a very loose saddle or that of another motion on the way, such as a group's turning. Values that rest on it are this path's, and a better path may lie lower."]}, "run_times": ["r²SCAN+rVV10 relaxation, with the learned potential PET-MAD choosing the steps, 9 runs (80 to 82 atoms): 42 to 316 s each on 16 vCPUs (AMD EPYC, AMD EPYC 9755, Intel Xeon, Intel Xeon 6975P-C, Intel Xeon Platinum 8488C).", "r²SCAN+rVV10 single point, with a search for lower electronic states, 12 runs (80 to 82 atoms): 64 to 330 s each on 16 vCPUs (AMD EPYC, AMD EPYC 9755, Intel Xeon).", "search for the step's paths with the learned potential PET-MAD and D3(BJ), 2 runs (82 atoms): 1,205 to 3,002 s each on 16 vCPUs (AMD EPYC, Intel Xeon).", "starts for a second search with the learned potential PET-MAD and D3(BJ), 2 runs (82 atoms): 165 to 394 s each on 8 vCPUs (AMD EPYC).", "searches for saddles and their ends with a learned potential, and not DFT, 2 runs (82 atoms): 120 to 157 s each on one shared H100.", "r²SCAN+rVV10 relaxation of a molecule in the DFT code, with the learned potential PET-MAD choosing the steps (2 atoms): 16 s on 8 vCPUs (AMD EPYC).", "r²SCAN+rVV10 single point of a molecule in the DFT code, with a search for lower electronic states (2 atoms): 18 s on 8 vCPUs (AMD EPYC).", "r²SCAN+rVV10 search for saddles and their ends in the DFT code, with the learned potential PET-MAD choosing the steps, 2 runs (82 atoms): 2,886 to 3,671 s each on 16 vCPUs (AMD EPYC, AMD EPYC 9755).", "search for the lowest product with the learned potential PET-MAD and D3(BJ) (82 atoms): 190 s on 16 vCPUs (Intel Xeon).", "rev-vdW-DF2 single point of a molecule in the DFT code, with a search for lower electronic states (2 atoms): 8 s on 8 vCPUs (AMD EPYC).", "RPBE single point of a molecule in the DFT code, with a search for lower electronic states (2 atoms): 5 s on 8 vCPUs (AMD EPYC).", "HSE06-D3(BJ) single point of a molecule in the DFT code, with a search for lower electronic states (2 atoms): 14 s on 8 vCPUs (AMD EPYC).", "ωB97M-V single point of a molecule in the DFT code, with a search for lower electronic states (2 atoms): 33 s on 8 vCPUs (AMD EPYC).", "rev-vdW-DF2 single point, with a search for lower electronic states, 4 runs (80 to 82 atoms): 61 to 199 s each on 16 vCPUs (AMD EPYC, AMD EPYC 9755).", "RPBE single point, with a search for lower electronic states, 4 runs (80 to 82 atoms): 47 to 124 s each on 16 vCPUs (AMD EPYC, Intel Xeon 6975P-C).", "HSE06-D3(BJ) single point, with a search for lower electronic states, 2 runs (80 atoms): 19 to 24 s each on one H200.", "ωB97M-V single point, with a search for lower electronic states (80 atoms): 57 s on one H200.", "HSE06-D3(BJ) single point, with a search for lower electronic states (82 atoms): 1,313 s on 16 vCPUs (AMD EPYC 9755).", "ωB97M-V single point, with a search for lower electronic states (82 atoms): 1,796 s on 16 vCPUs (AMD EPYC).", "r²SCAN+rVV10 force constants by finite differences in the DFT code, 7 runs (80 to 82 atoms): 1,393 to 1,846 s each on 16 vCPUs (AMD EPYC 9755, Intel Xeon 6975P-C).", "r²SCAN+rVV10 force constants by finite differences in the DFT code (2 atoms): 20 s on 8 vCPUs (AMD EPYC).", "HSE06-D3(BJ) single point, with a search for lower electronic states (82 atoms): 23 s on one H100.", "rev-vdW-DF2 single points on 3 structures in the DFT code, with a search for lower electronic states (82 atoms): 407 s on 16 vCPUs (Intel Xeon 6975P-C).", "RPBE single points on 3 structures in the DFT code, with a search for lower electronic states (82 atoms): 444 s on 16 vCPUs (AMD EPYC 9755).", "HSE06-D3(BJ) single points on 3 structures in the DFT code, with a search for lower electronic states (82 atoms): 68 s on one H100.", "search for open lines to the bond with the learned potential PET-MAD and D3(BJ) (82 atoms): 490 s on 16 vCPUs (AMD EPYC).", "r²SCAN+rVV10 search for a direct attack in the DFT code, with the learned potential PET-MAD choosing the steps (82 atoms): 712 s on 16 vCPUs (AMD EPYC).", "search for an intact product with the learned potential PET-MAD and D3(BJ) (82 atoms): 389 s on 16 vCPUs (AMD EPYC)."]}